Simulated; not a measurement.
{"formula": "Zn(NH3)2Cl2", "space_group": "Ima2", "property": "refractive index and optical absorption", "method": {"name": "r²SCAN+rVV10 by independent particles, moved to HSE06's gap, without excitons, local fields, phonons or spin–orbit coupling", "program": "dft", "known_error": "In our tests on three crystals of molecules or rare-gas atoms the refractive index was 6 to 9% too high, partly because their relaxed cells are denser than the measured ones."}, "notes": ["The onsets rest on HSE06's gap, which is too narrow in such crystals, and leave out excitons, which lower a real edge and so take back much of that error, or reverse it. In our two tests, that gap lay 0.3 and 0.4 eV above the measured edge of absorption.", "The remaining notes are on the crystal's structure and ground state.", "In a crystal of molecules, the gap in r²SCAN+rVV10 was typically 35 to 45% narrower than by G₀W₀ in our tests."], "values": {"refractive_index_at_long_wavelengths": 1.65, "electronic_permittivity": 2.72, "refractive_index_at_589_nm": 1.67, "refractive_index_at_589_nm_by_polarisation": {"along a": 1.64, "along b": 1.67, "along c": 1.69}, "birefringence_at_long_wavelengths": 0.044, "birefringence_at_589_nm": 0.046, "abbe_number": 52, "onset_of_direct_absorption_at_1_per_μm_eV": 5.97, "onset_above_band_gap_eV": 0.07, "onset_of_direct_absorption_at_10_per_μm_eV": 6.93, "direct_absorption_at_589_nm_per_μm": 0, "efficiency_of_an_ideal_solar_cell_0.5_μm_thick_by_direct_absorption_percent": 0.0}, "measured": ["Measured on ZnN2H6Cl2 (Imma): refractive index 1.624 (powder, at 589 nm, greatest principal value, grain immersion in white light).", "Measured on Zn(NH3)2Cl2 (Imma): refractive index 1.618 (at 589 nm, middle principal value).", "Measured on ZnN2H6Cl2 (Imma): refractive index 1.618 (powder, at 589 nm, middle principal value, grain immersion in white light).", "Measured on Zn(NH3)2Cl2 (Imma): refractive index 1.585 (at 589 nm, least principal value).", "Measured on Zn(NH3)2Cl2 (Imma): refractive index 1.63 (at 589 nm, greatest principal value)."], "structure": {"cell": {"a": 7.64, "b": 8.354, "c": 7.896}, "sites": [["Zn", "4b", 0.25, 0.1397, 0], ["N", "8c", 0.03, 0.2306, 0.4841], ["H", "8c", -0.0113, 0.1802, 0.5945], ["H", "8c", 0.0499, 0.1388, 0.4008], ["H", "8c", 0.0715, 0.7031, 0.4379], ["Cl", "4b", 0.25, 0.5174, 0.2609], ["Cl", "4b", 0.25, 0.5243, 0.7258]], "relaxed_in": "r²SCAN+rVV10", "starting_structure": "a guess, made by putting other elements into another crystal's structure, and relaxing or resizing it with learned potentials"}, "ground_state": {"method": "r²SCAN+rVV10", "program": "dft", "energy_above_hull_meV_per_atom": 0, "magnetic_order": "none"}, "notes_on_the_results": {"notes": ["Every transition is moved up by 1.01 eV, which makes the least direct gap 5.90 eV, as in HSE06. That is also its band gap.", "The transition across r²SCAN+rVV10's least direct gap, at Γ, is allowed: its Kane energy 2|p|²/m is 2.31 eV, as a mean over polarisations (6.9 along a, 0.00 along b and 0.00 along c).", "Some polarisation reaches 1 per μm at 5.91 eV, and at 6.33 eV all of them do, a spread of 0.42 eV. By axis, it is first reached at 5.91 eV along a, 6.26 eV along b and 6.33 eV along c.", "Up to 13 eV, the mean ε₂, smoothed by 0.1 eV, has peaks of 3.8 at 10.1 eV and 3.5 at 11.7 eV."]}, "run_times": {"this_property": ["HSE06 single point with band energies (22 atoms, 3×3×3 k-mesh, bands at 5 k-points): 23 s on 16 vCPUs (Intel Xeon).", "r²SCAN+rVV10 single point with independent-particle optics (22 atoms, 4×4×4 k-mesh, 101 bands, k·p interpolation between the k-points): 70 s on 4 vCPUs (Intel Xeon).", "r²SCAN+rVV10 single point with independent-particle optics (22 atoms, 4×4×4 k-mesh, 1 k-point for the optics, 39 empty bands): 46 s on 4 vCPUs (Intel Xeon).", "Together these used 14 vCPU-minutes."]}}